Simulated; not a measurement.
{"material": "amorphous La₀.₉Lu₀.₁O₁.₅ on GaN", "family": "amorphous insulators on GaN and silicon carbide", "design": {"channel": "GaN", "host": "La", "guest": "Lu", "share": 0.1, "nitrogen": 0}, "what": "one periodic stack of amorphous La₀.₉Lu₀.₁O₁.₅ and GaN(0001), with two interfaces", "formula": "Ga120La36Lu4H18N120O69", "method": "Quenched from the melt with the learned potential PET-MAD, and partly relaxed in r²SCAN with the channel's inner planes held. The barriers use this stack's line-up, HSE06 edges for the channel, and dielectric-dependent PBE0 edges for the vibrating glass. The channel is two mirrored halves, whose backs are capped with hydrogen and face each other across a gap.", "check_against_measurements": {"summary": "Barriers for holes were compared with 18 photoemission values from three groups, mostly of simple oxides on GaN. A change of insulator within one group's values was 0.63 eV off, against 1.03 eV for predicting no change, but among the metal oxides alone it was hardly better than predicting no change. Barriers for electrons failed the same check (1.6 eV off, no better than no change), and oxynitrides, the interface's own dipole and the other properties are unchecked.", "properties": {"barrier for holes": {"bar": "missed, with an error in a change of 0.63 eV, where 0.5 was allowed and predicting no change gives 1.03", "least_change_taken_as_resolved": "0.65 eV"}}, "failed": {"barrier for electrons": "an error in a change of 1.63 eV, against a bar of 0.50 and 1.60 for predicting no change"}}, "known_limit": "Against 12 measured cases on GaN and SiC, ten of this method's conduction edges were within about 0.8 eV, as often high as low. MgO's was about 3 eV too low, and that of an oxide of Al and Ti 1.5 eV too high. So a change in the barrier for electrons between insulators was no better than predicting none.", "caveats": ["By our own rule, a cell is partly crystallised if its cations' strongest Bragg peak is over half a perfect crystal's. Glassy ones have 0.15 to 0.4 of it, and some lie between.", "The hybrid's gaps of these glasses can miss those of real films by about 2 eV either way. Silica's is 9.9 eV against a measured 8.9 (Afanas'ev and Stesmans, 2000), and MgO's barriers on GaN are 2.3 eV for holes and 0.1 for electrons, against a measured 1.2 and 2.8 (Supardan and colleagues, 2019)."], "against_photoemission": "This very pair wasn't compared. In the check's La₂O₃ on GaN, the barrier for holes is 0.97 eV below one group's measured value. This design may miss by another amount.", "quench_ps": 13.8, "partly_crystallised": false, "strongest_bragg_peak_of_the_cations": 0.426, "barriers_ev": {"electrons": 1.876, "holes": -0.03}, "r2scan_gap_at_one_k_point_ev": 1.655, "largest_force_left_ev_angstrom": 0.074, "structure_from_learned_potential": {"lattice_angstrom": [[9.567, 5.524, 0.0], [-9.567, 5.524, 0.0], [0.0, 0.0, 49.348]], "sites_fractional": [["Ga", 0.0053, 0.5028, 0.5704], ["Ga", 0.1755, 0.8414, 0.5706], ["Ga", 0.9946, 0.9951, 0.5695], ["Ga", 0.1702, 0.3341, 0.5691], ["Ga", 0.3371, 0.6655, 0.5627], ["Ga", 0.3378, 0.1766, 0.5723], ["Ga", 0.5078, 0.5187, 0.5666], ["Ga", 0.6523, 0.813, 0.5698], ["Ga", 0.5023, 0.0067, 0.5709], ["Ga", 0.6716, 0.3424, 0.5685], ["Ga", 0.8447, 0.6719, 0.5589], ["Ga", 0.8308, 0.1651, 0.5617], ["N", 0.1708, 0.67, 0.5562], ["N", 0.3396, 0.0104, 0.5567], ["N", 0.1644, 0.1644, 0.557], ["N", 0.3335, 0.499, 0.5534], ["N", 0.5012, 0.8381, 0.556], ["N", 0.503, 0.3445, 0.5568], ["N", 0.6791, 0.6716, 0.5525], ["N", 0.8219, 0.9914, 0.5569], ["N", 0.6664, 0.1712, 0.5554], ["N", 0.842, 0.503, 0.5544], ["N", 0.0109, 0.8386, 0.5543], ["N", 0.0008, 0.3331, 0.5561], ["Ga", 0.1659, 0.6677, 0.5159], ["Ga", 0.3342, 0.0021, 0.5171], ["Ga", 0.1675, 0.1664, 0.517], ["Ga", 0.3328, 0.4986, 0.5143], ["Ga", 0.5015, 0.836, 0.5156], ["Ga", 0.4991, 0.3336, 0.5166], ["Ga", 0.6664, 0.6671, 0.5136], ["Ga", 0.8323, 0.9971, 0.5158], ["Ga", 0.6644, 0.1666, 0.5154], ["Ga", 0.8341, 0.4978, 0.5147], ["Ga", 0.0044, 0.8367, 0.5147], ["Ga", 0.0022, 0.3352, 0.5156], ["N", 0.0, 0.5, 0.503], ["N", 0.1667, 0.8333, 0.503], ["N", 0.0, 0.0, 0.503], ["N", 0.1667, 0.3333, 0.503], ["N", 0.3333, 0.6667, 0.503], ["N", 0.3333, 0.1667, 0.503], ["N", 0.5, 0.5, 0.503], ["N", 0.6667, 0.8333, 0.503], ["N", 0.5, 0.0, 0.503], ["N", 0.6667, 0.3333, 0.503], ["N", 0.8333, 0.6667, 0.503], ["N", 0.8333, 0.1667, 0.503], ["Ga", 0.0, 0.5, 0.4633], ["Ga", 0.1667, 0.8333, 0.4633], ["Ga", 0.0, 0.0, 0.4633], ["Ga", 0.1667, 0.3333, 0.4633], ["Ga", 0.3333, 0.6667, 0.4633], ["Ga", 0.3333, 0.1667, 0.4633], ["Ga", 0.5, 0.5, 0.4633], ["Ga", 0.6667, 0.8333, 0.4633], ["Ga", 0.5, 0.0, 0.4633], ["Ga", 0.6667, 0.3333, 0.4633], ["Ga", 0.8333, 0.6667, 0.4633], ["Ga", 0.8333, 0.1667, 0.4633], ["N", 0.1667, 0.6667, 0.4503], ["N", 0.3333, 1.0, 0.4503], ["N", 0.1667, 0.1667, 0.4503], ["N", 0.3333, 0.5, 0.4503], ["N", 0.5, 0.8333, 0.4503], ["N", 0.5, 0.3333, 0.4503], ["N", 0.6667, 0.6667, 0.4503], ["N", 0.8333, 1.0, 0.4503], ["N", 0.6667, 0.1667, 0.4503], ["N", 0.8333, 0.5, 0.4503], ["N", 0.0, 0.8333, 0.4503], ["N", 1.0, 0.3333, 0.4503], ["Ga", 0.1667, 0.6667, 0.4107], ["Ga", 0.3333, 1.0, 0.4107], ["Ga", 0.1667, 0.1667, 0.4107], ["Ga", 0.3333, 0.5, 0.4107], ["Ga", 0.5, 0.8333, 0.4107], ["Ga", 0.5, 0.3333, 0.4107], ["Ga", 0.6667, 0.6667, 0.4107], ["Ga", 0.8333, 1.0, 0.4107], ["Ga", 0.6667, 0.1667, 0.4107], ["Ga", 0.8333, 0.5, 0.4107], ["Ga", 0.0, 0.8333, 0.4107], ["Ga", 1.0, 0.3333, 0.4107], ["N", 0.0, 0.5, 0.3977], ["N", 0.1667, 0.8333, 0.3977], ["N", 0.0, 0.0, 0.3977], ["N", 0.1667, 0.3333, 0.3977], ["N", 0.3333, 0.6667, 0.3977], ["N", 0.3333, 0.1667, 0.3977], ["N", 0.5, 0.5, 0.3977], ["N", 0.6667, 0.8333, 0.3977], ["N", 0.5, 0.0, 0.3977], ["N", 0.6667, 0.3333, 0.3977], ["N", 0.8333, 0.6667, 0.3977], ["N", 0.8333, 0.1667, 0.3977], ["Ga", 0.0, 0.5, 0.358], ["Ga", 0.1667, 0.8333, 0.358], ["Ga", 0.0, 0.0, 0.358], ["Ga", 0.1667, 0.3333, 0.358], ["Ga", 0.3333, 0.6667, 0.358], ["Ga", 0.3333, 0.1667, 0.358], ["Ga", 0.5, 0.5, 0.358], ["Ga", 0.6667, 0.8333, 0.358], ["Ga", 0.5, 0.0, 0.358], ["Ga", 0.6667, 0.3333, 0.358], ["Ga", 0.8333, 0.6667, 0.358], ["Ga", 0.8333, 0.1667, 0.358], ["N", 0.1667, 0.6667, 0.3451], ["N", 0.3333, 1.0, 0.3451], ["N", 0.1667, 0.1667, 0.3451], ["N", 0.3333, 0.5, 0.3451], ["N", 0.5, 0.8333, 0.3451], ["N", 0.5, 0.3333, 0.3451], ["N", 0.6667, 0.6667, 0.3451], ["N", 0.8333, 1.0, 0.3451], ["N", 0.6667, 0.1667, 0.3451], ["N", 0.8333, 0.5, 0.3451], ["N", 0.0, 0.8333, 0.3451], ["N", 1.0, 0.3333, 0.3451], ["H", 0.3333, 1.0, 0.3244], ["H", 0.1667, 0.1667, 0.3244], ["H", 0.3333, 0.5, 0.3244], ["H", 0.5, 0.8333, 0.3244], ["H", 0.6667, 0.6667, 0.3244], ["H", 0.6667, 0.1667, 0.3244], ["H", 0.8333, 0.5, 0.3244], ["H", 0.0, 0.8333, 0.3244], ["H", 1.0, 0.3333, 0.3244], ["Ga", 0.0121, 0.4988, 0.9999], ["Ga", 0.1673, 0.8308, 0.0076], ["Ga", 0.0028, 0.9976, 0.9988], ["Ga", 0.164, 0.3242, 0.9992], ["Ga", 0.3364, 0.6596, 0.0011], ["Ga", 0.3382, 0.1648, 0.9994], ["Ga", 0.4981, 0.4955, 0.0089], ["Ga", 0.6646, 0.8272, 0.9996], ["Ga", 0.4976, 0.9951, 0.0002], ["Ga", 0.6699, 0.3316, 0.9993], ["Ga", 0.8335, 0.6586, 0.9969], ["Ga", 0.8314, 0.1689, 0.9976], ["N", 0.1736, 0.6669, 0.014], ["N", 0.3336, 0.9985, 0.014], ["N", 0.17, 0.1615, 0.0128], ["N", 0.3287, 0.4909, 0.0146], ["N", 0.5009, 0.8297, 0.0133], ["N", 0.5029, 0.3304, 0.0137], ["N", 0.6694, 0.6628, 0.0127], ["N", 0.8329, 0.9978, 0.0111], ["N", 0.6634, 0.1628, 0.0127], ["N", 0.8407, 0.498, 0.0119], ["N", 0.9964, 0.8267, 0.0122], ["N", 0.0007, 0.3282, 0.0129], ["Ga", 0.167, 0.6648, 0.0539], ["Ga", 0.3352, 0.0016, 0.0537], ["Ga", 0.1671, 0.1663, 0.0522], ["Ga", 0.3304, 0.4984, 0.0541], ["Ga", 0.5006, 0.8334, 0.0527], ["Ga", 0.5006, 0.3306, 0.0537], ["Ga", 0.6696, 0.6688, 0.0533], ["Ga", 0.8335, 0.0009, 0.0516], ["Ga", 0.6672, 0.1664, 0.0522], ["Ga", 0.8345, 0.4999, 0.0518], ["Ga", 0.9975, 0.8328, 0.0529], ["Ga", 0.9995, 0.3319, 0.0523], ["N", 0.0, 0.5, 0.0656], ["N", 0.1667, 0.8333, 0.0656], ["N", 0.0, 0.0, 0.0656], ["N", 0.1667, 0.3333, 0.0656], ["N", 0.3333, 0.6667, 0.0656], ["N", 0.3333, 0.1667, 0.0656], ["N", 0.5, 0.5, 0.0656], ["N", 0.6667, 0.8333, 0.0656], ["N", 0.5, 0.0, 0.0656], ["N", 0.6667, 0.3333, 0.0656], ["N", 0.8333, 0.6667, 0.0656], ["N", 0.8333, 0.1667, 0.0656], ["Ga", 0.0, 0.5, 0.1053], ["Ga", 0.1667, 0.8333, 0.1053], ["Ga", 0.0, 0.0, 0.1053], ["Ga", 0.1667, 0.3333, 0.1053], ["Ga", 0.3333, 0.6667, 0.1053], ["Ga", 0.3333, 0.1667, 0.1053], ["Ga", 0.5, 0.5, 0.1053], ["Ga", 0.6667, 0.8333, 0.1053], ["Ga", 0.5, 0.0, 0.1053], ["Ga", 0.6667, 0.3333, 0.1053], ["Ga", 0.8333, 0.6667, 0.1053], ["Ga", 0.8333, 0.1667, 0.1053], ["N", 0.1667, 0.6667, 0.1182], ["N", 0.3333, 1.0, 0.1182], ["N", 0.1667, 0.1667, 0.1182], ["N", 0.3333, 0.5, 0.1182], ["N", 0.5, 0.8333, 0.1182], ["N", 0.5, 0.3333, 0.1182], ["N", 0.6667, 0.6667, 0.1182], ["N", 0.8333, 1.0, 0.1182], ["N", 0.6667, 0.1667, 0.1182], ["N", 0.8333, 0.5, 0.1182], ["N", 0.0, 0.8333, 0.1182], ["N", 1.0, 0.3333, 0.1182], ["Ga", 0.1667, 0.6667, 0.1579], ["Ga", 0.3333, 1.0, 0.1579], ["Ga", 0.1667, 0.1667, 0.1579], ["Ga", 0.3333, 0.5, 0.1579], ["Ga", 0.5, 0.8333, 0.1579], ["Ga", 0.5, 0.3333, 0.1579], ["Ga", 0.6667, 0.6667, 0.1579], ["Ga", 0.8333, 1.0, 0.1579], ["Ga", 0.6667, 0.1667, 0.1579], ["Ga", 0.8333, 0.5, 0.1579], ["Ga", 0.0, 0.8333, 0.1579], ["Ga", 1.0, 0.3333, 0.1579], ["N", 0.0, 0.5, 0.1709], ["N", 0.1667, 0.8333, 0.1709], ["N", 0.0, 0.0, 0.1709], ["N", 0.1667, 0.3333, 0.1709], ["N", 0.3333, 0.6667, 0.1709], ["N", 0.3333, 0.1667, 0.1709], ["N", 0.5, 0.5, 0.1709], ["N", 0.6667, 0.8333, 0.1709], ["N", 0.5, 0.0, 0.1709], ["N", 0.6667, 0.3333, 0.1709], ["N", 0.8333, 0.6667, 0.1709], ["N", 0.8333, 0.1667, 0.1709], ["Ga", 0.0, 0.5, 0.2105], ["Ga", 0.1667, 0.8333, 0.2105], ["Ga", 0.0, 0.0, 0.2105], ["Ga", 0.1667, 0.3333, 0.2105], ["Ga", 0.3333, 0.6667, 0.2105], ["Ga", 0.3333, 0.1667, 0.2105], ["Ga", 0.5, 0.5, 0.2105], ["Ga", 0.6667, 0.8333, 0.2105], ["Ga", 0.5, 0.0, 0.2105], ["Ga", 0.6667, 0.3333, 0.2105], ["Ga", 0.8333, 0.6667, 0.2105], ["Ga", 0.8333, 0.1667, 0.2105], ["N", 0.1667, 0.6667, 0.2235], ["N", 0.3333, 1.0, 0.2235], ["N", 0.1667, 0.1667, 0.2235], ["N", 0.3333, 0.5, 0.2235], ["N", 0.5, 0.8333, 0.2235], ["N", 0.5, 0.3333, 0.2235], ["N", 0.6667, 0.6667, 0.2235], ["N", 0.8333, 1.0, 0.2235], ["N", 0.6667, 0.1667, 0.2235], ["N", 0.8333, 0.5, 0.2235], ["N", 0.0, 0.8333, 0.2235], ["N", 1.0, 0.3333, 0.2235], ["H", 0.3333, 1.0, 0.2442], ["H", 0.1667, 0.1667, 0.2442], ["H", 0.3333, 0.5, 0.2442], ["H", 0.5, 0.8333, 0.2442], ["H", 0.6667, 0.6667, 0.2442], ["H", 0.6667, 0.1667, 0.2442], ["H", 0.8333, 0.5, 0.2442], ["H", 0.0, 0.8333, 0.2442], ["H", 1.0, 0.3333, 0.2442], ["Lu", 0.4605, 0.0417, 0.6995], ["La", 0.4023, 0.2506, 0.7568], ["O", 0.8166, 0.6378, 0.96], ["O", 0.8279, 0.3072, 0.8553], ["O", 0.8394, 0.1252, 0.7963], ["O", 0.3705, 0.2251, 0.7118], ["La", 0.1959, 0.2436, 0.8127], ["O", 0.0487, 0.4351, 0.9065], ["O", 0.3671, 0.221, 0.8364], ["O", 0.6713, 0.4012, 0.9107], ["La", 0.1586, 0.6664, 0.882], ["O", 0.1866, 0.8526, 0.6071], ["O", 0.3529, 0.2057, 0.6093], ["La", 0.962, 0.2271, 0.8785], ["O", 0.7597, 0.7243, 0.7831], ["Lu", 0.2181, 0.4879, 0.9362], ["O", 0.2024, 0.3747, 0.6045], ["O", 0.4147, 0.424, 0.7894], ["O", 0.3155, 0.6119, 0.7425], ["La", 0.8343, 0.3411, 0.7026], ["La", 0.547, 0.2211, 0.6364], ["O", 0.9918, 0.7823, 0.6558], ["La", 0.6122, 0.5604, 0.934], ["La", 0.966, 0.971, 0.7578], ["La", 0.2747, 0.8173, 0.7578], ["O", 0.7889, 0.4877, 0.8078], ["O", 0.4891, 0.8317, 0.7785], ["La", 0.5713, 0.4504, 0.6962], ["O", 0.6884, 0.0926, 0.7122], ["O", 0.0887, 0.1886, 0.6553], ["O", 0.4999, 0.8771, 0.6771], ["O", 0.1358, 0.8704, 0.8605], ["O", 0.9533, 0.9436, 0.6041], ["La", 0.7859, 0.9116, 0.8176], ["O", 0.5594, 0.4796, 0.8641], ["O", 0.8363, 0.7204, 0.8447], ["O", 0.3453, 0.0207, 0.6592], ["O", 0.6473, 0.8029, 0.9621], ["La", 0.9227, 0.3782, 0.8124], ["O", 0.4617, 0.9703, 0.9636], ["O", 0.6134, 0.974, 0.9132], ["O", 0.3648, 0.4388, 0.6785], ["O", 0.3699, 0.1671, 0.9629], ["La", 0.5393, 0.1615, 0.9325], ["La", 0.0644, 0.3863, 0.6401], ["O", 0.0815, 0.5947, 0.8385], ["La", 0.7708, 0.4777, 0.8687], ["O", 0.3778, 0.8125, 0.8571], ["La", 0.324, 0.6869, 0.8161], ["La", 0.5665, 0.7996, 0.8779], ["O", 0.8488, 0.3415, 0.7527], ["O", 0.3667, 0.1446, 0.8967], ["O", 0.272, 0.8769, 0.8076], ["La", 0.1077, 0.4202, 0.7553], ["La", 0.0366, 0.793, 0.701], ["O", 0.8862, 0.4157, 0.6574], ["La", 0.6702, 0.0729, 0.7609], ["La", 0.8848, 0.4803, 0.9381], ["O", 0.0736, 0.603, 0.776], ["La", 0.4072, 0.4736, 0.6324], ["O", 0.6671, 0.3418, 0.9625], ["La", 0.3394, 0.6372, 0.6951], ["La", 0.5548, 0.6748, 0.7565], ["O", 0.701, 0.3675, 0.6041], ["La", 0.1656, 0.226, 0.6992], ["La", 0.3573, 0.0186, 0.8499], ["O", 0.8473, 0.564, 0.7103], ["O", 0.2623, 0.8206, 0.7094], ["Lu", 0.3656, 0.3202, 0.8768], ["O", 0.7097, 0.7477, 0.9072], ["O", 0.8051, 0.9698, 0.8619], ["O", 0.608, 0.4708, 0.6471], ["O", 0.6038, 0.2527, 0.6832], ["O", 0.532, 0.6561, 0.5946], ["O", 0.5492, 0.7175, 0.8302], ["La", 0.1259, 0.0093, 0.6343], ["O", 0.0285, 0.9873, 0.8058], ["O", 0.3576, 0.6316, 0.9655], ["La", 0.2055, 0.1629, 0.9352], ["O", 0.1569, 0.2128, 0.7538], ["O", 0.736, 0.9134, 0.7437], ["O", 0.9452, 0.6424, 0.8983], ["O", 0.8174, 0.178, 0.9606], ["La", 0.8415, 0.5638, 0.7597], ["La", 0.9331, 0.8513, 0.8833], ["O", 0.0118, 0.9986, 0.962], ["O", 0.1715, 0.2953, 0.8584], ["O", 0.3507, 0.6851, 0.9105], ["O", 0.2794, 0.5971, 0.647], ["O", 0.171, 0.3151, 0.9624], ["O", 0.9787, 0.9759, 0.708], ["O", 0.0414, 0.8141, 0.7509], ["O", 0.5734, 0.6845, 0.708], ["O", 0.3554, 0.4079, 0.9167], ["O", 0.5929, 0.4597, 0.7446], ["La", 0.8616, 0.5714, 0.6325], ["O", 0.1528, 0.4232, 0.8025], ["La", 0.7238, 0.9175, 0.6967], ["La", 0.8251, 0.9993, 0.9396], ["La", 0.601, 0.5366, 0.8184], ["O", 0.0667, 0.5224, 0.9641], ["O", 0.4537, 0.0602, 0.7457], ["O", 0.0035, 0.0765, 0.906], ["Lu", 0.4769, 0.8163, 0.9429], ["La", 0.352, 0.8403, 0.6366], ["La", 0.0275, 0.7622, 0.816], ["O", 0.0834, 0.393, 0.7045], ["O", 0.0104, 0.5133, 0.6067], ["O", 0.5191, 0.0117, 0.6077]]}, "structure_after_r2scan": {"lattice_angstrom": [[9.567, 5.524, 0.0], [-9.567, 5.524, 0.0], [0.0, 0.0, 49.348]], "sites_fractional": [["Ga", 0.0052, 0.5065, 0.571], ["Ga", 0.1751, 0.8407, 0.5708], ["Ga", 0.9917, 0.9956, 0.5698], ["Ga", 0.1649, 0.3349, 0.5684], ["Ga", 0.3471, 0.662, 0.5679], ["Ga", 0.3344, 0.1765, 0.5723], ["Ga", 0.4998, 0.5141, 0.5666], ["Ga", 0.6501, 0.8194, 0.569], ["Ga", 0.5005, 0.008, 0.5712], ["Ga", 0.6691, 0.3452, 0.5684], ["Ga", 0.8419, 0.6715, 0.5604], ["Ga", 0.829, 0.1668, 0.5618], ["N", 0.1773, 0.6705, 0.5577], ["N", 0.3379, 0.0116, 0.5566], ["N", 0.161, 0.1646, 0.5569], ["N", 0.3295, 0.495, 0.5526], ["N", 0.4993, 0.8416, 0.5555], ["N", 0.4991, 0.343, 0.5562], ["N", 0.6746, 0.6711, 0.5541], ["N", 0.8216, 0.9941, 0.5561], ["N", 0.6651, 0.1738, 0.5557], ["N", 0.8406, 0.5043, 0.5541], ["N", 0.0081, 0.838, 0.5547], ["N", 0.9965, 0.3352, 0.5555], ["Ga", 0.1686, 0.6678, 0.5174], ["Ga", 0.3342, 0.0023, 0.5173], ["Ga", 0.1672, 0.1667, 0.5172], ["Ga", 0.3324, 0.4994, 0.5145], ["Ga", 0.4994, 0.8351, 0.5161], ["Ga", 0.4983, 0.3335, 0.5167], ["Ga", 0.6662, 0.667, 0.5145], ["Ga", 0.832, 0.9976, 0.5158], ["Ga", 0.6638, 0.1667, 0.5158], ["Ga", 0.8344, 0.4984, 0.5151], ["Ga", 0.0041, 0.8363, 0.5153], ["Ga", 0.0016, 0.3356, 0.5157], ["N", 0.0, 0.5, 0.503], ["N", 0.1667, 0.8333, 0.503], ["N", 0.0, 0.0, 0.503], ["N", 0.1667, 0.3333, 0.503], ["N", 0.3333, 0.6667, 0.503], ["N", 0.3333, 0.1667, 0.503], ["N", 0.5, 0.5, 0.503], ["N", 0.6667, 0.8333, 0.503], ["N", 0.5, 0.0, 0.503], ["N", 0.6667, 0.3333, 0.503], ["N", 0.8333, 0.6667, 0.503], ["N", 0.8333, 0.1667, 0.503], ["Ga", 0.0, 0.5, 0.4633], ["Ga", 0.1667, 0.8333, 0.4633], ["Ga", 0.0, 0.0, 0.4633], ["Ga", 0.1667, 0.3333, 0.4633], ["Ga", 0.3333, 0.6667, 0.4633], ["Ga", 0.3333, 0.1667, 0.4633], ["Ga", 0.5, 0.5, 0.4633], ["Ga", 0.6667, 0.8333, 0.4633], ["Ga", 0.5, 0.0, 0.4633], ["Ga", 0.6667, 0.3333, 0.4633], ["Ga", 0.8333, 0.6667, 0.4633], ["Ga", 0.8333, 0.1667, 0.4633], ["N", 0.1667, 0.6667, 0.4503], ["N", 0.3333, 1.0, 0.4503], ["N", 0.1667, 0.1667, 0.4503], ["N", 0.3333, 0.5, 0.4503], ["N", 0.5, 0.8333, 0.4503], ["N", 0.5, 0.3333, 0.4503], ["N", 0.6667, 0.6667, 0.4503], ["N", 0.8333, 1.0, 0.4503], ["N", 0.6667, 0.1667, 0.4503], ["N", 0.8333, 0.5, 0.4503], ["N", 0.0, 0.8333, 0.4503], ["N", 1.0, 0.3333, 0.4503], ["Ga", 0.1667, 0.6667, 0.4107], ["Ga", 0.3333, 1.0, 0.4107], ["Ga", 0.1667, 0.1667, 0.4107], ["Ga", 0.3333, 0.5, 0.4107], ["Ga", 0.5, 0.8333, 0.4107], ["Ga", 0.5, 0.3333, 0.4107], ["Ga", 0.6667, 0.6667, 0.4107], ["Ga", 0.8333, 1.0, 0.4107], ["Ga", 0.6667, 0.1667, 0.4107], ["Ga", 0.8333, 0.5, 0.4107], ["Ga", 0.0, 0.8333, 0.4107], ["Ga", 1.0, 0.3333, 0.4107], ["N", 0.0, 0.5, 0.3977], ["N", 0.1667, 0.8333, 0.3977], ["N", 0.0, 0.0, 0.3977], ["N", 0.1667, 0.3333, 0.3977], ["N", 0.3333, 0.6667, 0.3977], ["N", 0.3333, 0.1667, 0.3977], ["N", 0.5, 0.5, 0.3977], ["N", 0.6667, 0.8333, 0.3977], ["N", 0.5, 0.0, 0.3977], ["N", 0.6667, 0.3333, 0.3977], ["N", 0.8333, 0.6667, 0.3977], ["N", 0.8333, 0.1667, 0.3977], ["Ga", 0.0, 0.5, 0.358], ["Ga", 0.1667, 0.8333, 0.358], ["Ga", 0.0, 0.0, 0.358], ["Ga", 0.1667, 0.3333, 0.358], ["Ga", 0.3333, 0.6667, 0.358], ["Ga", 0.3333, 0.1667, 0.358], ["Ga", 0.5, 0.5, 0.358], ["Ga", 0.6667, 0.8333, 0.358], ["Ga", 0.5, 0.0, 0.358], ["Ga", 0.6667, 0.3333, 0.358], ["Ga", 0.8333, 0.6667, 0.358], ["Ga", 0.8333, 0.1667, 0.358], ["N", 0.1667, 0.6667, 0.3451], ["N", 0.3333, 1.0, 0.3451], ["N", 0.1667, 0.1667, 0.3451], ["N", 0.3333, 0.5, 0.3451], ["N", 0.5, 0.8333, 0.3451], ["N", 0.5, 0.3333, 0.3451], ["N", 0.6667, 0.6667, 0.3451], ["N", 0.8333, 1.0, 0.3451], ["N", 0.6667, 0.1667, 0.3451], ["N", 0.8333, 0.5, 0.3451], ["N", 0.0, 0.8333, 0.3451], ["N", 1.0, 0.3333, 0.3451], ["H", 0.3333, 1.0, 0.3244], ["H", 0.1667, 0.1667, 0.3244], ["H", 0.3333, 0.5, 0.3244], ["H", 0.5, 0.8333, 0.3244], ["H", 0.6667, 0.6667, 0.3244], ["H", 0.6667, 0.1667, 0.3244], ["H", 0.8333, 0.5, 0.3244], ["H", 0.0, 0.8333, 0.3244], ["H", 1.0, 0.3333, 0.3244], ["Ga", 0.0076, 0.4995, 0.9997], ["Ga", 0.1656, 0.8314, 0.0065], ["Ga", 0.9989, 0.9976, 0.9984], ["Ga", 0.1614, 0.3261, 0.9991], ["Ga", 0.3338, 0.6608, 0.0011], ["Ga", 0.3342, 0.165, 0.9991], ["Ga", 0.4972, 0.4973, 0.0073], ["Ga", 0.6619, 0.8302, 0.0001], ["Ga", 0.4941, 0.9956, 0.0003], ["Ga", 0.6665, 0.329, 0.9989], ["Ga", 0.8247, 0.6572, 0.9962], ["Ga", 0.8302, 0.1692, 0.9983], ["N", 0.1705, 0.6672, 0.0141], ["N", 0.3303, 0.9996, 0.0142], ["N", 0.1665, 0.1622, 0.0127], ["N", 0.328, 0.4919, 0.0144], ["N", 0.4971, 0.8304, 0.0139], ["N", 0.5006, 0.3314, 0.0133], ["N", 0.6661, 0.6651, 0.0132], ["N", 0.8317, 0.9988, 0.012], ["N", 0.6611, 0.1617, 0.0132], ["N", 0.836, 0.498, 0.0118], ["N", 0.9933, 0.8256, 0.0116], ["N", 0.9992, 0.3308, 0.0132], ["Ga", 0.1669, 0.6653, 0.0535], ["Ga", 0.3346, 0.0015, 0.0534], ["Ga", 0.1666, 0.1662, 0.0518], ["Ga", 0.3307, 0.4984, 0.0536], ["Ga", 0.5001, 0.8336, 0.0526], ["Ga", 0.5004, 0.3312, 0.053], ["Ga", 0.6688, 0.6686, 0.0529], ["Ga", 0.8334, 0.001, 0.0515], ["Ga", 0.6667, 0.1661, 0.0521], ["Ga", 0.8339, 0.4999, 0.0514], ["Ga", 0.9969, 0.8324, 0.0522], ["Ga", 0.9994, 0.3324, 0.0522], ["N", 0.0, 0.5, 0.0656], ["N", 0.1667, 0.8333, 0.0656], ["N", 0.0, 0.0, 0.0656], ["N", 0.1667, 0.3333, 0.0656], ["N", 0.3333, 0.6667, 0.0656], ["N", 0.3333, 0.1667, 0.0656], ["N", 0.5, 0.5, 0.0656], ["N", 0.6667, 0.8333, 0.0656], ["N", 0.5, 0.0, 0.0656], ["N", 0.6667, 0.3333, 0.0656], ["N", 0.8333, 0.6667, 0.0656], ["N", 0.8333, 0.1667, 0.0656], ["Ga", 0.0, 0.5, 0.1053], ["Ga", 0.1667, 0.8333, 0.1053], ["Ga", 0.0, 0.0, 0.1053], ["Ga", 0.1667, 0.3333, 0.1053], ["Ga", 0.3333, 0.6667, 0.1053], ["Ga", 0.3333, 0.1667, 0.1053], ["Ga", 0.5, 0.5, 0.1053], ["Ga", 0.6667, 0.8333, 0.1053], ["Ga", 0.5, 0.0, 0.1053], ["Ga", 0.6667, 0.3333, 0.1053], ["Ga", 0.8333, 0.6667, 0.1053], ["Ga", 0.8333, 0.1667, 0.1053], ["N", 0.1667, 0.6667, 0.1182], ["N", 0.3333, 1.0, 0.1182], ["N", 0.1667, 0.1667, 0.1182], ["N", 0.3333, 0.5, 0.1182], ["N", 0.5, 0.8333, 0.1182], ["N", 0.5, 0.3333, 0.1182], ["N", 0.6667, 0.6667, 0.1182], ["N", 0.8333, 1.0, 0.1182], ["N", 0.6667, 0.1667, 0.1182], ["N", 0.8333, 0.5, 0.1182], ["N", 0.0, 0.8333, 0.1182], ["N", 1.0, 0.3333, 0.1182], ["Ga", 0.1667, 0.6667, 0.1579], ["Ga", 0.3333, 1.0, 0.1579], ["Ga", 0.1667, 0.1667, 0.1579], ["Ga", 0.3333, 0.5, 0.1579], ["Ga", 0.5, 0.8333, 0.1579], ["Ga", 0.5, 0.3333, 0.1579], ["Ga", 0.6667, 0.6667, 0.1579], ["Ga", 0.8333, 1.0, 0.1579], ["Ga", 0.6667, 0.1667, 0.1579], ["Ga", 0.8333, 0.5, 0.1579], ["Ga", 0.0, 0.8333, 0.1579], ["Ga", 1.0, 0.3333, 0.1579], ["N", 0.0, 0.5, 0.1709], ["N", 0.1667, 0.8333, 0.1709], ["N", 0.0, 0.0, 0.1709], ["N", 0.1667, 0.3333, 0.1709], ["N", 0.3333, 0.6667, 0.1709], ["N", 0.3333, 0.1667, 0.1709], ["N", 0.5, 0.5, 0.1709], ["N", 0.6667, 0.8333, 0.1709], ["N", 0.5, 0.0, 0.1709], ["N", 0.6667, 0.3333, 0.1709], ["N", 0.8333, 0.6667, 0.1709], ["N", 0.8333, 0.1667, 0.1709], ["Ga", 0.0, 0.5, 0.2105], ["Ga", 0.1667, 0.8333, 0.2105], ["Ga", 0.0, 0.0, 0.2105], ["Ga", 0.1667, 0.3333, 0.2105], ["Ga", 0.3333, 0.6667, 0.2105], ["Ga", 0.3333, 0.1667, 0.2105], ["Ga", 0.5, 0.5, 0.2105], ["Ga", 0.6667, 0.8333, 0.2105], ["Ga", 0.5, 0.0, 0.2105], ["Ga", 0.6667, 0.3333, 0.2105], ["Ga", 0.8333, 0.6667, 0.2105], ["Ga", 0.8333, 0.1667, 0.2105], ["N", 0.1667, 0.6667, 0.2235], ["N", 0.3333, 1.0, 0.2235], ["N", 0.1667, 0.1667, 0.2235], ["N", 0.3333, 0.5, 0.2235], ["N", 0.5, 0.8333, 0.2235], ["N", 0.5, 0.3333, 0.2235], ["N", 0.6667, 0.6667, 0.2235], ["N", 0.8333, 1.0, 0.2235], ["N", 0.6667, 0.1667, 0.2235], ["N", 0.8333, 0.5, 0.2235], ["N", 0.0, 0.8333, 0.2235], ["N", 1.0, 0.3333, 0.2235], ["H", 0.3333, 1.0, 0.2442], ["H", 0.1667, 0.1667, 0.2442], ["H", 0.3333, 0.5, 0.2442], ["H", 0.5, 0.8333, 0.2442], ["H", 0.6667, 0.6667, 0.2442], ["H", 0.6667, 0.1667, 0.2442], ["H", 0.8333, 0.5, 0.2442], ["H", 0.0, 0.8333, 0.2442], ["H", 1.0, 0.3333, 0.2442], ["Lu", 0.4377, 0.0438, 0.7002], ["La", 0.3823, 0.26, 0.7574], ["O", 0.7838, 0.6241, 0.9602], ["O", 0.8035, 0.3032, 0.8552], ["O", 0.8085, 0.1326, 0.7967], ["O", 0.3485, 0.2392, 0.7132], ["La", 0.1812, 0.2583, 0.8123], ["O", 0.0308, 0.4437, 0.9065], ["O", 0.3724, 0.2538, 0.8351], ["O", 0.661, 0.3859, 0.9096], ["La", 0.1384, 0.681, 0.8831], ["O", 0.1833, 0.8645, 0.6068], ["O", 0.3422, 0.2116, 0.6089], ["La", 0.9485, 0.2375, 0.878], ["O", 0.7352, 0.7256, 0.7846], ["Lu", 0.2036, 0.4923, 0.9357], ["O", 0.1797, 0.3926, 0.6026], ["O", 0.3977, 0.4533, 0.7894], ["O", 0.2843, 0.6204, 0.7434], ["La", 0.8085, 0.3413, 0.7028], ["La", 0.5447, 0.2277, 0.6376], ["O", 0.9786, 0.7846, 0.655], ["La", 0.5937, 0.5553, 0.9254], ["La", 0.9478, 0.9818, 0.7581], ["La", 0.2468, 0.8222, 0.7581], ["O", 0.7593, 0.4884, 0.809], ["O", 0.4645, 0.8393, 0.7797], ["La", 0.5529, 0.4609, 0.6975], ["O", 0.6596, 0.0944, 0.7132], ["O", 0.1317, 0.2272, 0.6516], ["O", 0.4777, 0.8804, 0.6777], ["O", 0.1113, 0.8785, 0.8604], ["O", 0.9416, 0.9502, 0.6042], ["La", 0.7628, 0.919, 0.8173], ["O", 0.5511, 0.5017, 0.8715], ["O", 0.8104, 0.7293, 0.8441], ["O", 0.3325, 0.0275, 0.6585], ["O", 0.6386, 0.8148, 0.9634], ["La", 0.8935, 0.3789, 0.8121], ["O", 0.4463, 0.9658, 0.9646], ["O", 0.5954, 0.9871, 0.9143], ["O", 0.347, 0.4516, 0.6805], ["O", 0.3561, 0.1662, 0.9627], ["La", 0.5231, 0.1569, 0.9309], ["La", 0.044, 0.3977, 0.6397], ["O", 0.0421, 0.5949, 0.8416], ["La", 0.7632, 0.4811, 0.868], ["O", 0.3534, 0.8242, 0.8572], ["La", 0.3015, 0.6921, 0.8162], ["La", 0.5474, 0.818, 0.8775], ["O", 0.8265, 0.3485, 0.7527], ["O", 0.3451, 0.1484, 0.8959], ["O", 0.2474, 0.8843, 0.8078], ["La", 0.0823, 0.4251, 0.7557], ["La", 0.0123, 0.7979, 0.7012], ["O", 0.8412, 0.3897, 0.6549], ["La", 0.6425, 0.0771, 0.7617], ["La", 0.8671, 0.4811, 0.9383], ["O", 0.0475, 0.6098, 0.7783], ["La", 0.3619, 0.4357, 0.6349], ["O", 0.6607, 0.3231, 0.9626], ["La", 0.3166, 0.6433, 0.696], ["La", 0.5269, 0.6765, 0.759], ["O", 0.68, 0.3847, 0.6035], ["La", 0.147, 0.2347, 0.6989], ["La", 0.3306, 0.0252, 0.848], ["O", 0.8244, 0.5671, 0.7091], ["O", 0.2364, 0.8286, 0.7093], ["Lu", 0.3496, 0.3262, 0.8764], ["O", 0.6885, 0.7698, 0.9077], ["O", 0.7861, 0.982, 0.8618], ["O", 0.5828, 0.4672, 0.6477], ["O", 0.5779, 0.2561, 0.6845], ["O", 0.4962, 0.6568, 0.5925], ["O", 0.5239, 0.7242, 0.8311], ["La", 0.121, 0.0118, 0.6343], ["O", 0.0084, 0.001, 0.8056], ["O", 0.3465, 0.6322, 0.9655], ["La", 0.1925, 0.1654, 0.9349], ["O", 0.1377, 0.2234, 0.7547], ["O", 0.7171, 0.9224, 0.7458], ["O", 0.9167, 0.6502, 0.8991], ["O", 0.8215, 0.1788, 0.9619], ["La", 0.8152, 0.5683, 0.7603], ["La", 0.9106, 0.8615, 0.8823], ["O", 0.0012, 0.9959, 0.9618], ["O", 0.1591, 0.3035, 0.8578], ["O", 0.3321, 0.6913, 0.9107], ["O", 0.2478, 0.6027, 0.6484], ["O", 0.1646, 0.3213, 0.9626], ["O", 0.9551, 0.986, 0.7062], ["O", 0.0127, 0.817, 0.7504], ["O", 0.5496, 0.6897, 0.7102], ["O", 0.3381, 0.41, 0.9167], ["O", 0.5741, 0.465, 0.7455], ["La", 0.8349, 0.5713, 0.634], ["O", 0.1259, 0.4283, 0.8034], ["La", 0.6996, 0.9186, 0.6991], ["La", 0.8131, 0.001, 0.9389], ["La", 0.577, 0.5402, 0.8217], ["O", 0.055, 0.5285, 0.9639], ["O", 0.4253, 0.0655, 0.7465], ["O", 0.9929, 0.0869, 0.9056], ["Lu", 0.4671, 0.8179, 0.943], ["La", 0.3428, 0.8447, 0.6371], ["La", 0.0005, 0.7651, 0.8162], ["O", 0.0548, 0.3906, 0.7034], ["O", 0.9879, 0.521, 0.6068], ["O", 0.5185, 0.0171, 0.6079]]}, "definitions": "The barrier for holes is the channel's valence edge less the insulator's, and that for electrons is the insulator's conduction edge less the channel's. By our own rule, the glass's valence edge passes over one filled level for every 20 anions, which in oxides usually puts it 0.2 to 0.7 eV under the highest, and with nitrogen can put it further. Its conduction edge passes over up to as many empty levels that are spread over fewer than ten atoms.", "run_times": ["r²SCAN and HSE06 on the channel's crystal (4 atoms): 11 s on 16 vCPUs (Intel Xeon).", "melt, quench and vibrations of the glass with PET-MAD, 6 runs (95 atoms): 823 to 1,118 s each on 4 vCPUs (AMD EPYC, Intel Xeon).", "r²SCAN relaxation of the glass in the DFT code, 6 runs (95 atoms): 360 to 1,036 s each on 16 vCPUs (Intel Xeon).", "levels of the glass in the DFT code, once with HSE06 and twice with dielectric-dependent PBE0, 6 runs (95 atoms): 427 to 945 s each on 16 vCPUs (Intel Xeon).", "melt and quench of the insulator on the channel with PET-MAD, 10 runs (277 atoms): 819 to 1,405 s each on 16 vCPUs (AMD EPYC, Intel Xeon).", "r²SCAN relaxation of the stack in the DFT code, 10 runs (367 atoms): 796 to 1,752 s each on 16 vCPUs (Intel Xeon)."]}